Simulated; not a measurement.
{"formula": "InSb", "space_group": "F-43m", "property": "a dopant's or impurity's charge states, levels and formation energy", "of": {"defect": "interstitial Ag"}, "series": ["Guests between the atoms in InSb (F-43m)", "Ag between the atoms in different crystals"], "results": {"r²SCAN+rVV10": {"method": {"name": "r²SCAN+rVV10 supercell at one k-point, searched from several starting structures in PBEsol, corrected for its size, and set against HSE06's band edges, with the energies of the states that are stable or nearly so from a larger supercell of 128 atoms at four k-points", "program": "VASP 6.6.1 for the supercells and the alignment of the band edges, and our DFT code for the host's permittivities, gap in HSE06 and competing phases, with our own scripts for the search, the relaxations and the size correction", "known_error": "As it's run here, against 10 measured levels of interstitials (all in Si or Ge), this method was 0.08 eV off on average, or 7% of the gap (18% at worst), where guessing mid-gap is 27% off. Any that it didn't find in the gap (2) count as at its edge. That passed our mark. As it's run here, against 33 measured levels of 4d and 5d metals on a site (21 in Si or Ge), this method was 0.18 eV off on average, or 14% of the gap (35% at worst), and mostly too high, where guessing mid-gap is 26% off. Any that it didn't find in the gap (5) count as at its edge. That passed our mark. For impurities of all sorts it missed our pass mark in Ge, since it lacked over a fifth of the levels and it often mistook the change from one guest to another: 29 levels were 24% of the gap off on average, and mostly too high. The tests of the method as it's run here weren't blind: the calculation, and our rules for which values count, were refined after results on those cases had been seen, though nothing was fitted to them. Formation energies were checked only for 8 interstitial 3d metals in Si, and were 0.43 eV (16%) from measured ones on average, and mostly too low.", "formation_energies": "They are VASP's, all lowered by 0.03 eV, which is our DFT code's difference from it on single points at a charge of +1, each with its own elements. That is because VASP's PAW files here are lighter."}, "values": {"host_band_gap_in_HSE06_eV": 0.36, "stable_charges": [1, 0], "transition_levels": [{"charges": "+1/0", "rests_on": "a hydrogen-like model with r²SCAN's band mass", "above_valence_band_eV": 0.36, "below_conduction_band_eV": 0.0, "kind": "shallow donor"}], "formation_energy_with_fermi_level_at_valence_band_top_eV": {"+1": 0.58, "0": 0.94}, "formation_energy_with_fermi_level_in_mid_gap_eV": 0.76, "growth_for_these_energies": {"favours_the_defect": "most", "chemical_potentials_from_elements_at_0_K_eV": {"Ag": 0.0}, "in_equilibrium_with": ["elemental Ag"]}}, "bader_charges": {"method": "Bader's partition of r²SCAN+rVV10's density in our DFT code, on VASP's structures and spins, in units of e. They are usually much smaller than formal charges.", "by_the_cell's_charge": {"+1": {"guest": 0.06, "nearest_neighbours": [{"element": "In", "count": 6, "mean_charge": 0.54, "in_the_perfect_crystal": 0.53}, {"element": "Sb", "count": 4, "mean_charge": -0.53, "in_the_perfect_crystal": -0.53}]}}}, "second_code": {"method": "Our DFT code repeated the stable states in r²SCAN+rVV10 as single points on VASP's structures and spins, with its own PAW files and its own energies of the elements. It then searched each for a lower electronic state, with the spin free and the atoms held. The structures, the band edges, any change in a larger supercell and any hydrogen-like estimate are taken from the first calculation, so those aren't checked.", "formation_energy_from_the_elements_in_mid_gap": {"VASP_eV": 0.8, "dft_eV": 0.76, "difference_as_percent": -4.3}, "search_by_charge": {"+1": "It found no state more than 0.05 eV lower."}}}, "HSE06": {"method": {"name": "HSE06 supercell at one k-point, with the atoms relaxed from where r²SCAN+rVV10 left them after a search in PBEsol, and corrected for its size, with r²SCAN+rVV10's changes of energy in a larger supercell of 128 atoms at four k-points", "program": "Our DFT code, after the semilocal runs in VASP 6.6.1, with our own scripts for the search, the relaxations and the size correction", "known_error": "As it's run here, against 9 measured levels of interstitials (all in Si or Ge), this method was 0.13 eV off on average, or 12% of the gap (28% at worst), where guessing mid-gap is 26% off. Any that it didn't find in the gap (2) count as at its edge. That missed our pass mark, since it lacked over a fifth of the levels. It gave no value for 1 more. As it's run here, against 33 measured levels of 4d and 5d metals on a site (21 in Si or Ge), this method was 0.12 eV off on average, or 10% of the gap (32% at worst), and mostly too high, where guessing mid-gap is 26% off. Any that it didn't find in the gap (6) count as at its edge. That passed our mark. For impurities of all sorts it missed our pass mark in Ge, since it lacked over a fifth of the levels and it often mistook the change from one guest to another: 30 levels were 24% of the gap off on average, and mostly too high. The tests of the method as it's run here weren't blind: the calculation, and our rules for which values count, were refined after results on those cases had been seen, though nothing was fitted to them."}, "values": {"host_band_gap_eV": 0.36, "stable_charges": [1, 0], "transition_levels": [{"charges": "+1/0", "rests_on": "a hydrogen-like model with r²SCAN's band mass", "above_valence_band_eV": 0.36, "below_conduction_band_eV": 0.0, "kind": "shallow donor"}]}}, "DD-RSH-CAM": {"method": {"name": "DD-RSH-CAM supercell at one k-point, with the atoms relaxed from where r²SCAN+rVV10 left them after a search in PBEsol, and corrected for its size, with r²SCAN+rVV10's changes of energy in a larger supercell of 128 atoms at four k-points", "program": "Our DFT code, after the semilocal runs in VASP 6.6.1, with our own scripts for the search, the relaxations and the size correction", "known_error": "As it's run here, against 9 measured levels of interstitials (all in Si or Ge), this method was 0.23 eV off on average, or 20% of the gap (54% at worst), and mostly too high, where guessing mid-gap is 26% off. Any that it didn't find in the gap (2) count as at its edge. That missed our pass mark, since it lacked over a fifth of the levels. It gave no value for 1 more. As it's run here, against 31 measured levels of 4d and 5d metals on a site (21 in Si or Ge), this method was 0.17 eV off on average, or 13% of the gap (32% at worst), and mostly too high, where guessing mid-gap is 25% off. Any that it didn't find in the gap (6) count as at its edge. That passed our mark. It gave no value for 2 more. For impurities of all sorts it missed our pass mark in Ge, since it lacked over a fifth of the levels and it often mistook the change from one guest to another: 30 levels were 23% of the gap off on average, and mostly too high. The tests of the method as it's run here weren't blind: the calculation, and our rules for which values count, were refined after results on those cases had been seen, though nothing was fitted to them."}, "values": {"host_band_gap_eV": 0.44, "stable_charges": [1, 0], "transition_levels": [{"charges": "+1/0", "rests_on": "a hydrogen-like model with r²SCAN's band mass", "above_valence_band_eV": 0.44, "below_conduction_band_eV": 0.0, "kind": "shallow donor"}]}}}, "agreement": "The functionals r²SCAN+rVV10, HSE06 and DD-RSH-CAM agree that this defect can turn positive (a donor level), and that it is stable at a charge of +1 and 0. A level counts here however deep it is, and needn't dope the crystal. The one level that can be compared is (+1/0): r²SCAN+rVV10, HSE06 and DD-RSH-CAM make it shallow by the same hydrogen-like model, and differ by under 1% of the gap. These results aren't independent: the hybrids start from r²SCAN+rVV10's structures and spins, or from each other's, and try no other charge, and r²SCAN+rVV10 takes HSE06's band edges.", "formation_energy_from_the_elements_in_mid_gap": {"about": "The guest comes from its element at 0 K, and any atom that it replaces returns to its own, so no compound limits their chemical potentials. The Fermi level is in the middle of HSE06's gap, and each method has its own lowest charge there. The elements have r²SCAN's structures and magnetic orders in each method, but for weak moments and moves worth under 0.05 eV, and any change that r²SCAN found in a larger supercell is added in each. Unless it's noted otherwise, the r²SCAN and rev-vdW-DF2 values are VASP's, shifted by our DFT code's difference from it on single points in r²SCAN. The HSE06 value comes from the same code and supercells as its levels, with no dispersion forces. The rev-vdW-DF2 value comes from single points in VASP on r²SCAN's structures and spins, at each charge within 0.5 eV of the lowest in r²SCAN. HSE06's and rev-vdW-DF2's formation energies haven't been checked against measurements.", "r²SCAN+rVV10": {"program": "VASP, shifted towards our DFT code", "charge": 1, "energy_eV": 0.76}, "HSE06": {"program": "our DFT code", "charge": 1, "energy_eV": 0.68, "by_charge_with_fermi_level_at_valence_band_top_eV": {"+1": 0.5}}, "rev-vdW-DF2": {"program": "VASP, shifted towards our DFT code", "charge": 1, "energy_eV": 0.73}, "agreement": {"on_the_sign": "they agree", "spread_eV": 0.08, "spread_as_percent_of_the_mean_size": 11}}, "explaining_quantities": {"about": "These are for the first supercell, and the charges that came out stable, except those whose energy is only an estimate. Each functional relaxes from the last one's structure, and stops once it's predicted to gain under 8 meV more (16 in r²SCAN, after its first step), so distances may be a few hundredths of an Å off its own minimum, or still the last one's. One k-point can split bonds that should be equal, by as much as 6% for a soft centre in a narrow gap, and so a splitting of that size doesn't show a real distortion. A guest's move off its site may be false too. Orbitals are Kohn–Sham ones at the supercell's one k-point, which misses the band edges, and count from that functional's own valence-band top with no correction for the cell's charge, so they aren't transition levels. The nearest atoms needn't all be bonded.", "host_band_edges_on_r²SCAN+rVV10's_structure_with_the_mean_potentials_aligned": {"r²SCAN+rVV10": {"valence_band_top_eV": 0.0, "conduction_band_bottom_eV": 0.11}, "HSE06": {"valence_band_top_eV": -0.2, "conduction_band_bottom_eV": 0.16}}, "host_static_permittivity_in_HSE06_principal_values": [16.0, 16.0, 16.0], "r²SCAN+rVV10": {"moments_and_shares": "within VASP's atomic spheres", "by_charge": {"+1": {"no_atom_moved_in_this_functional": true, "nearest_atoms_Å": {"Sb": [2.86, 2.89, 2.89, 2.91], "In": [3.24, 3.25, 3.29, 3.29, 3.33, 3.34]}, "largest_move_of_a_host_atom_Å": 0.13, "the_cell's_moment_μB": 0, "highest_filled_orbital": {"eV": -0.11, "percent_on_the_guest": 1}, "lowest_empty_orbital": {"eV": 0.99, "percent_on_the_guest": 17}}}}, "HSE06": {"moments_and_shares": "Hirshfeld's and Voronoi's, in our DFT code", "by_charge": {"+1": {"nearest_atoms_Å": {"Sb": [2.87, 2.89, 2.9, 2.92], "In": [3.24, 3.26, 3.3, 3.3, 3.33, 3.35]}, "largest_move_of_a_host_atom_Å": 0.13, "the_cell's_moment_μB": 0, "highest_filled_orbital": {"eV": -0.16, "percent_on_the_guest": 1}, "lowest_empty_orbital": {"eV": 1.35, "percent_on_the_guest": 13}}}}, "DD-RSH-CAM": {"moments_and_shares": "Hirshfeld's and Voronoi's, in our DFT code", "by_charge": {"+1": {"nearest_atoms_Å": {"Sb": [2.88, 2.9, 2.91, 2.92], "In": [3.25, 3.26, 3.3, 3.3, 3.33, 3.35]}, "largest_move_of_a_host_atom_Å": 0.13, "the_cell's_moment_μB": 0, "highest_filled_orbital": {"eV": -0.15, "percent_on_the_guest": 1}, "lowest_empty_orbital": {"eV": 1.37, "percent_on_the_guest": 13}}}}}, "structure": {"host": {"relaxed_in": "r²SCAN+rVV10", "relaxed_by": "our DFT code", "cell": {"a": 6.521}, "sites": [["In", "4a", 0, 0, 0], ["Sb", "4c", 0.25, 0.25, 0.25]], "starting_structure": "a measured one from the Crystallography Open Database"}, "defect_in_r²SCAN+rVV10": {"supercell_vectors_Å": [[9.781, 0.0, -9.781], [0.0, 9.781, -9.781], [9.781, 9.781, 0.0]], "the_16_nearest_atoms_from_the_guest_by_charge_Å": {"+1": [["Sb", -1.64, -1.63, -1.68], ["Sb", 1.71, -1.62, 1.67], ["Sb", -1.63, 1.72, 1.67], ["Sb", 1.69, 1.71, -1.64], ["In", 0.04, -3.24, 0.0], ["In", -3.25, 0.05, -0.01], ["In", 0.04, 0.04, -3.29], ["In", 0.03, 0.04, 3.29], ["In", 3.33, 0.05, 0.02], ["In", 0.02, 3.34, 0.0], ["Sb", -4.84, -1.59, 1.64], ["Sb", -1.59, -4.84, 1.64], ["Sb", 1.68, -4.84, -1.64], ["Sb", -1.61, -1.59, 4.89], ["Sb", -4.85, 1.7, -1.64], ["Sb", 1.68, -1.59, -4.89]]}}}, "notes": {"on all the methods": ["Charges from +3 to −1 were calculated, in a supercell of 54 atoms whose images lie 13.8 Å apart. There, at one mean-value k-point, away from Γ, VASP relaxed 39 defect structures with PBEsol, and then, with r²SCAN+rVV10, the best at each charge that the defect held. A relaxation stops, often at its first step in the second functional, once it is predicted to gain under 4 meV more in the first or 8 meV in the second (16 after its first step), and that gain is counted. One that runs out of steps may have up to 50 meV left. The size correction (after Kumagai and Oba) uses a static permittivity of 16.0, from our DFT code's perturbation theory with HSE06. That permittivity may not be converged. Of the structures in PBEsol, 24 began from random places, at a charge of +1. An earlier best structure at each such charge was also relaxed further in PBEsol, towards a tolerance of 0.2 meV. Where PBEsol left other forms near the best there, the lowest few were relaxed in r²SCAN+rVV10 too. That stage found no clearly lower state that is counted. Since the first supercell's size can decide between close structures, one more of them, at a charge of +1, was relaxed in r²SCAN+rVV10 in a larger one too. No clearly lower state came of that.", "Only its likeliest places and some random ones were calculated, so a lower one may have been missed.", "A guest that takes a host atom's site, and leaves that atom between the others, can count as this defect too, but the search often misses such forms. The values aren't compared with those of the two as separate defects, which may cost less.", "With so narrow a gap in r²SCAN the bands are far from parabolic, so the band mass is rough, and so is a shallow level's depth.", "Only the nearest neighbours are listed, so longer bonds may be left out.", "Every value leaves out spin–orbit coupling.", "The host was relaxed with its symmetry kept. On a coarser k-mesh that both codes took, VASP's gap with the supercell's PAW files differs from our DFT code's in HSE06 by +0.021 eV (+5.8%), and in DD-RSH-CAM by +0.098 eV (+22.5%). The conduction-band bottom is set by our DFT code's gap, so depths below it from VASP's cells would change by as much against VASP's own.", "DD-RSH-CAM's share of exact exchange comes from the electronic permittivity in HSE06, since r²SCAN nearly closes the gap, and wasn't made self-consistent. Fitted to the screening in the random-phase approximation on r²SCAN's bands, its inverse range is 1.12 Å⁻¹.", "Spin–orbit coupling closes the host's gap in r²SCAN, or nearly does, and may invert its bands, so that gap's change may understate how far the edges move.", "The search can still miss a lower structure. In 91 settled defects of a random sample, twelve further random starting structures at each charge that they held lowered the least energy at some Fermi level by over 0.1 eV in 11, in r²SCAN's first supercell. The median of those falls was 0.4 eV (17% of the gap), and the largest 1.9 eV. Counting unstable charges too, 27 of 424 states fell by over 0.1 eV. This record's search had one more round than was tested there, and how often that still misses a structure wasn't measured.", "To scale any error here, 0.1 eV is 28% of this crystal's gap in HSE06. The tests and other runs of ours that the methods' notes cite mostly used earlier builds of the programs."], "on r²SCAN+rVV10": ["Aligned by the mean electrostatic potential, HSE06's valence-band top lies 0.20 eV below r²SCAN+rVV10's, and its conduction-band bottom 0.05 eV above r²SCAN+rVV10's, whose gap is 0.11 eV with the supercell's settings. Spin–orbit coupling is left out, and may narrow that gap by up to a few tenths of an eV. Unless it is said below, a deep level stays put while those edges move, so its depth changes by that edge's shift.", "With r²SCAN+rVV10, VASP also relaxed the states that are stable or nearly so in a larger supercell, of 128 atoms whose images lie 18.4 Å apart, and corrected them likewise. That changed their energies by −0.01 eV at +1. In that cell they and the perfect crystal were last relaxed with four k-points in place of one, which by itself changed their energies by up to 0.01 eV. The results include those changes, while the structures are the first cell's. Any other charge takes the change of the nearest one that was repeated. Counting from the valence-band top, the first cell alone gave (+1/0) shallow, under 0.01 eV from the conduction-band bottom by a hydrogen-like model.", "The level (+1/0) is shallow: no deeper state of its electron was found by a search that began in PBEsol, and a hydrogen-like model with a calculated band mass of 0.045 free-electron masses binds it by under 0.01 eV.", "At a charge of +1, it has 4 Sb at 2.86 to 2.91 Å and 6 In at 3.24 to 3.34 Å.", "Where Ag has a partly filled d or f shell, its levels are less sure, since r²SCAN misplaces such a shell.", "With the Fermi level at the valence-band top, the formation energy is 3.14 eV at a charge of −1. By these runs that charge is never stable, and in a larger cell the defect may not keep it.", "The chemical potentials rest on energies at 0 K in r²SCAN+rVV10, by our DFT code, of the elements, the host and any competing phases, each relaxed within its symmetry and searched for lower magnetic states in small cells. Those phases were picked from lists of known and predicted crystals by earlier calculations and learned potentials' estimates, so one may have been missed. Unmeasured cells that seem to be only the host with a little of the guest weren't counted."], "on HSE06": ["Our DFT code then relaxed the perfect cell and four of the defect's structures in HSE06, on the same lattice but without dispersion forces. The perfect cell's atoms hardly moved. The valence-band top is the perfect cell's highest level, moved by HSE06's step from its k-point to the true top, and the gap of 0.4 eV is HSE06's by our DFT code. Spin–orbit coupling is left out, and may narrow that gap by up to a few tenths of an eV.", "At each structure's end our DFT code searched for a lower electronic state, with the net spin free. The atoms were held in that search, so it can miss a state that is lower only once they have moved. For the states that count it found none more than 0.03 eV lower.", "With r²SCAN+rVV10, VASP also relaxed the states that are stable or nearly so in a larger supercell, of 128 atoms whose images lie 18.4 Å apart, and corrected them likewise. That changed their energies by −0.01 eV at +1. In that cell they and the perfect crystal were last relaxed with four k-points in place of one, which by itself changed their energies by up to 0.01 eV. HSE06 wasn't run in that cell, and its energies at those charges are given the same changes. Any other charge takes the change of the nearest one that was repeated.", "As the Fermi level rises through the gap, the defect's charge goes from +1 to 0. (+1/0) is shallow: no deeper state of its electron was found, and a hydrogen-like model with a calculated band mass of 0.045 free-electron masses binds it by under 0.01 eV. No negative state was found to be stable in the gap.", "Counting from the valence-band top, the study from r²SCAN+rVV10's energies, in the same gap, has (+1/0) shallow, under 0.01 eV from the conduction-band bottom by a hydrogen-like model.", "At a charge of +1, it has 4 Sb at 2.87 to 2.92 Å and 6 In at 3.24 to 3.35 Å.", "The defect's own relaxation in HSE06 gained 0.00 eV at +1, 0.01 eV at 0 and 0.02 eV at −1.", "Where Ag has a partly filled d or f shell, its levels are less sure, since its starting structures and spins come from semilocal functionals, and a hybrid too can misplace such a shell.", "A shallow level's depth isn't the hybrid's own, since the model takes the mass and permittivity that the study in r²SCAN used."], "on DD-RSH-CAM": ["Our DFT code then relaxed the perfect cell and four of the defect's structures in DD-RSH-CAM, on the same lattice but without dispersion forces. The perfect cell's atoms hardly moved. The valence-band top is the perfect cell's highest level, moved by DD-RSH-CAM's step from its k-point to the true top, and the gap of 0.4 eV is DD-RSH-CAM's by our DFT code. Spin–orbit coupling is left out, and may narrow that gap by up to a few tenths of an eV. DD-RSH-CAM's share of exact exchange falls from 100% at short range to 7% at long range, which is the inverse of the crystal's electronic permittivity, and is half way between at 0.4 Å.", "At each structure's end our DFT code searched for a lower electronic state, with the net spin free. The atoms were held in that search, so it can miss a state that is lower only once they have moved. For the states that count it found none more than 0.03 eV lower.", "With r²SCAN+rVV10, VASP also relaxed the states that are stable or nearly so in a larger supercell, of 128 atoms whose images lie 18.4 Å apart, and corrected them likewise. That changed their energies by −0.01 eV at +1. In that cell they and the perfect crystal were last relaxed with four k-points in place of one, which by itself changed their energies by up to 0.01 eV. DD-RSH-CAM wasn't run in that cell, and its energies at those charges are given the same changes. Any other charge takes the change of the nearest one that was repeated.", "As the Fermi level rises through the gap, the defect's charge goes from +1 to 0. (+1/0) is shallow: no deeper state of its electron was found, and a hydrogen-like model with a calculated band mass of 0.045 free-electron masses binds it by under 0.01 eV. No negative state was found to be stable in the gap.", "Counting from the valence-band top, the study from r²SCAN+rVV10's energies, in HSE06's gap of 0.4 eV, has (+1/0) shallow, under 0.01 eV from the conduction-band bottom by a hydrogen-like model.", "At a charge of +1, it has 4 Sb at 2.88 to 2.92 Å and 6 In at 3.25 to 3.35 Å.", "The defect's own relaxation in DD-RSH-CAM gained 0.01 eV at +1, 0.01 eV at 0 and 0.05 eV at −1.", "Where Ag has a partly filled d or f shell, its levels are less sure, since its starting structures and spins come from semilocal functionals, and a hybrid too can misplace such a shell.", "A shallow level's depth isn't the hybrid's own, since the model takes the mass and permittivity that the study in r²SCAN used."]}, "run_times": ["HSE06 single point, with a search for lower states, in our DFT code (54 atoms): 862 s on 8 vCPUs (Intel Xeon).", "HSE06 relaxation, with a search for lower states, in our DFT code, 5 runs (54 to 55 atoms): 262 to 2,212 s each on 8 vCPUs (AMD EPYC, Intel Xeon).", "HSE06 band edges of the host in our DFT code (2 atoms): 27 s on 16 vCPUs (Intel Xeon).", "DD-RSH-CAM single point, with a search for lower states, in our DFT code (54 atoms): 407 s on 8 vCPUs (Intel Xeon).", "DD-RSH-CAM relaxation, with a search for lower states, in our DFT code, 6 runs (54 to 55 atoms): 383 to 2,635 s each on 8 vCPUs (AMD EPYC, Intel Xeon).", "DD-RSH-CAM band edges of the host in our DFT code (2 atoms): 105 s on 16 vCPUs (Intel Xeon).", "HSE06 single point of a reference in our DFT code (1 atoms): 9 s on 8 vCPUs (AMD EPYC).", "r²SCAN+rVV10 single point, with a search for lower states, in our DFT code, 2 runs (54 to 55 atoms): 154 to 180 s each on 8 vCPUs (Intel Xeon).", "r²SCAN+rVV10 single point of a reference in our DFT code (1 atoms): 4 s on 8 vCPUs (AMD EPYC)."]}